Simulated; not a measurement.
{"formula": "InVO4", "space_group": "P2/c", "property": "quasiparticle band gap", "method": {"name": "G₀W₀ from r²SCAN with the DFT code's correction for the incomplete basis, without phonons or spin–orbit coupling, but for the values that name the coupling", "program": "The DFT code, with the basis correction from", "known_error": "In our tests on 28 compounds of Ti, V or Cr, G₀W₀ from r²SCAN with the basis correction and the self-energy's diagonal alone missed 9 measured band gaps by 0.3 eV on average (by 6% in the median) and by 0.9 at worst, and was too wide in 7 and too narrow in 2. It lay from 0.27 eV below to 2.61 eV above the 19 measured optical gaps, which excitons can lower, and differed from them by 32% in the median. Spin–orbit coupling was included in 24 of those tests."}, "notes": ["For the gap with spin–orbit coupling, each band edge is moved as the coupling moves it in r²SCAN.", "Coordinates of k are in the reciprocal axes of the conventional cell.", "The remaining notes are on the crystal's structure and ground state.", "A real form can lie above another if it is made at high pressure or temperature. DFT can also misrank two forms, as r²SCAN puts rutile above anatase, and hcp Co above bcc."], "values": {"band_gap_eV": 2.76, "gap_type": "direct, or nearly so", "valence_top_at": "zone-boundary point k = (0, 0.5, 0)", "conduction_bottom_at": "zone-boundary point k = (0, 0.5, 0)", "least_direct_gap_eV": 2.76, "numerical_error_eV": 0.25, "quasiparticle_weight_at_valence_top": 0.72, "quasiparticle_weight_at_conduction_bottom": 0.71, "gap_between_the_same_states_in_r²SCAN_eV": 1.98, "gap_between_the_same_states_with_bare_exchange_eV": 13.9, "band_gap_with_spin_orbit_eV": 2.76, "least_direct_gap_with_spin_orbit_eV": 2.76}, "structure": {"cell": {"a": 4.737, "b": 5.632, "c": 4.942, "beta": 92.15}, "sites": [["In", "2e", 0, 0.2005, 0.25], ["V", "2f", 0.5, 0.6809, 0.25], ["O", "4g", 0.2515, 0.1235, 0.611], ["O", "4g", 0.2897, 0.4032, 0.0441]], "relaxed_in": "r²SCAN", "starting_structure": "a calculated one from the Materials Project"}, "ground_state": {"method": "r²SCAN", "program": "dft", "energy_above_hull_meV_per_atom": 57, "band_gap_eV": 1.98, "magnetic_order": "none"}, "notes_on_the_results": {"notes": ["Other k-points, in another valley or along a flat band, lie so near an edge in energy that whether the gap is direct is too close to tell. Taken at face value, the conduction band is 0.05 eV higher at a point near k = (0.08, 0.5, −0.25) than at the zone-boundary point k = (0, 0.5, 0).", "On 48 k-points, with the screening and the empty bands cut off at 100 eV, G₀W₀'s gap is an unconverged 3.01 eV between the final edge states. Extrapolating the mesh, from 24 and 48 points, changes that by 0.00 eV. The DFT code's own correction for the incomplete basis, taken from two further runs on that finer mesh, one without it and one with it and with the program's own choice of bands and screening cutoff, changes it by −0.24 eV. The numerical error is about ±0.25 eV, mostly from the basis. The basis's share of that error isn't measured for this crystal, but is taken as 40% of the correction, and at least 0.25 eV.", "The compact d levels of V converge very slowly with the basis in GW, so where they form a band edge, the gap rests on the DFT code's correction for that basis, and may be off by a few tenths of an eV. Its accuracy isn't established for V, where the error may be larger.", "Spin–orbit coupling changes r²SCAN's gap by under 0.02 eV.", "As is usual, this G₀W₀ takes only the self-energy's diagonal, and linearises the quasiparticle equation. The weights Z are from the runs without the basis correction.", "The DFT code gives the quasiparticle levels and their correction for the basis, and our own scripts extrapolate them in k-points and interpolate them onto a denser mesh of k-points.", "The remaining notes are on the crystal's structure and ground state.", "The crystal lies 57 meV per atom above another structure of this formula, a measured one (COD 2106117) in space group Cmcm."]}, "run_times": {"this_property": ["G₀W₀@r²SCAN quasiparticle energies with their ground state, 2 runs (12 atoms, 349 bands, 100 eV screening cutoff): 13 s (24 k-points) and 27 s (48 k-points) on 4 vCPUs (AMD EPYC).", "r²SCAN single point with band energies (12 atoms, 72 k-points, bands at 20 k-points): 7 s on 4 vCPUs (Intel Xeon 6975P-C).", "G₀W₀@r²SCAN quasiparticle energies without the basis correction, with their ground state (12 atoms, 48 k-points, 349 bands, 100 eV screening cutoff): 52 s on 4 vCPUs (Intel Xeon).", "G₀W₀@r²SCAN quasiparticle energies with the basis correction, with their ground state (12 atoms, 48 k-points, 246 bands, 100 eV screening cutoff): 67 s on 4 vCPUs (Intel Xeon).", "r²SCAN+SOC single point with band energies (12 atoms, 72 k-points, with a search for the band edges over many further k-points): 11 s on 16 vCPUs (AMD EPYC).", "Together these used 14 vCPU-minutes."]}}